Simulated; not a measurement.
{"material": "amorphous Sb₂₇Ge₂₁As₁₄S₃₈", "family": "infrared chalcogenide glasses", "design": {"base": "S", "second": "As", "second_percent": 14, "third": "Sb", "third_percent": 27, "fourth": "Ge", "fourth_percent": 21}, "nominal_atomic_percent": {"As": 14.0, "Ge": 21.0, "S": 38.0, "Sb": 27.0}, "method": "One cell of this glass, which learned potentials quenched from the melt and DFT then relaxed. One cell's values scatter about the glass's. The melts were cooled under a load, which was chosen to bring six trial glasses near their measured densities. So fast a quench leaves more disorder than a real glass has, and the composition may really crystallise or unmix. VASP then calculated the cells in r²SCAN+rVV10 at one k-point, without spin. A cell counts as relaxed if no force is over 0.15 eV/Å. A learned potential proposes how the ions follow a strain or a field, and directions in which it slides are pinned. That can leave one cell's modulus a fifth too high. The moduli are Voigt's averages, an upper bound. Neighbours are counted within 0.4 Å of the sum of their covalent radii but not across four-membered rings, and their means are over the atoms. The mean bond length averages each kind of bond's median. The formation energy is from the elements' crystals and molecules, whose runs had their own cutoff and k-meshes, with no correction. The electrons' responses are plain r²SCAN's. The spectrum is of independent electrons on a finer mesh, with the empty bands raised by HSE06's shift. Tauc's line is fitted where α is 100,000 to 400,000 per cm. The index is at 1550 nm, from that spectrum alone. The index leaves out the defects' absorption, below the Tauc gap or under 0.25 eV in r²SCAN. A nearly gapless cell's index can be a fifth from the others'.", "check_against_measurements": {"summary": "Against measurements on chalcogenide films and glasses, this method's mean error, and its root-mean-square error in a change, were: density 3% low and 4% (32 cases, and 1 with no value); Young's modulus 14% low and 20% (32 cases); index 7% high and 11% (18 cases); dielectric constant κ 4% high and 24% (8 cases, and 2 with no value); Tauc gap 22% low and 29% (27 cases). Over amorphous materials of all sorts, they were 1% high and 2% for 50 bond lengths, and 1% high and 13% for 53 coordination numbers. Between like materials the Tauc gap did no better than predicting no change. There were too few cases to judge dielectric constant κ. No formation energy or thermal conductivity was compared.", "properties": {"density": {"bar": "met", "least_change_taken_as_resolved": "10%"}, "Young's modulus": {"bar": "missed, with an error in a change of 20%, against a bar of 13% and 44% for predicting no change", "least_change_taken_as_resolved": "22%"}, "refractive index": {"bar": "missed, with an error in a change of 11%, against a bar of 3.5% and 22% for predicting no change", "least_change_taken_as_resolved": "13%"}, "mean bond length": {"bar": "missed, with an error in a change of 2.7% among films, against a bar of 2% and 22% for predicting no change", "least_change_taken_as_resolved": "4%"}, "mean coordination number": {"bar": "missed, with an error in a change of 13% (15% among films), against a bar of 10% and 69% for predicting no change", "least_change_taken_as_resolved": "17%"}}, "failed": {"Tauc gap, between like materials": "an error in a change of 29%, against a bar of 9% and 24% for predicting no change"}}, "atoms_in_the_cell": {"As": 14, "Ge": 22, "S": 39, "Sb": 28}, "density_g_per_cm3": 4.34, "youngs_modulus_gpa": 25.781, "mean_coordination": 2.854, "mean_bond_length_angstrom": 2.497, "formation_energy_ev_per_atom": -0.087, "static_dielectric_constant": 22.64, "refractive_index": 3.818, "tauc_gap_ev": 0.621, "bulk_modulus_gpa": 19.522, "shear_modulus_gpa": 10.072, "electronic_dielectric_constant": 12.437, "hse06_gap_between_levels_at_gamma_ev": 0.937, "failures": [], "structure_from_the_learned_potential": {"cubic_cell_side_angstrom": 13.952, "positions_angstrom": {"As": [[8.322, 13.875, 10.306], [5.058, 7.958, 13.816], [5.148, 6.019, 6.65], [7.327, 10.176, 5.322], [2.047, 1.014, 13.437], [2.769, 1.909, 7.884], [13.008, 2.198, 7.896], [12.186, 8.44, 7.934], [8.631, 8.251, 6.172], [4.766, 4.986, 8.844], [9.175, 13.141, 3.307], [13.119, 4.271, 9.228], [0.945, 2.248, 6.286], [2.531, 4.34, 8.1]], "Ge": [[11.539, 1.948, 5.827], [4.762, 1.629, 1.944], [0.595, 0.458, 1.463], [7.018, 7.479, 7.809], [0.575, 13.813, 5.876], [6.859, 12.713, 2.529], [7.697, 5.735, 9.5], [13.545, 10.248, 12.552], [4.751, 10.148, 1.008], [9.462, 11.042, 4.58], [12.932, 13.653, 11.375], [3.31, 7.673, 3.055], [4.745, 2.03, 6.253], [3.348, 7.706, 6.543], [9.088, 1.451, 12.063], [6.963, 8.295, 12.317], [3.16, 2.918, 0.535], [10.07, 5.479, 4.861], [11.74, 13.836, 13.688], [9.799, 6.296, 12.613], [11.306, 7.824, 4.302], [13.471, 9.991, 9.355]], "S": [[4.363, 9.642, 6.243], [7.598, 3.054, 12.578], [2.419, 6.666, 1.316], [6.877, 10.716, 1.474], [4.231, 3.985, 12.814], [6.583, 6.287, 11.407], [6.416, 0.421, 1.035], [12.563, 1.487, 1.145], [5.412, 7.003, 3.495], [11.093, 3.424, 4.155], [7.905, 5.764, 1.512], [0.275, 12.975, 7.996], [2.177, 12.545, 5.0], [9.928, 6.083, 10.271], [0.644, 2.337, 12.321], [7.947, 4.691, 5.06], [1.955, 7.418, 4.795], [0.352, 8.831, 11.046], [8.964, 8.283, 13.238], [1.944, 7.865, 8.228], [10.125, 9.429, 3.121], [3.525, 8.107, 12.243], [1.337, 1.66, 3.183], [3.573, 11.722, 13.942], [0.772, 5.88, 12.496], [0.146, 9.309, 0.529], [5.409, 12.564, 4.199], [12.485, 6.881, 2.565], [5.729, 3.236, 3.246], [11.953, 6.747, 12.889], [11.034, 2.572, 11.724], [7.072, 10.021, 10.889], [10.465, 5.426, 7.098], [11.327, 10.41, 12.219], [9.726, 1.231, 6.917], [9.531, 0.36, 0.005], [0.564, 12.232, 12.35], [11.705, 12.039, 1.146], [3.383, 9.885, 2.756]], "Sb": [[11.425, 11.588, 10.088], [9.201, 4.141, 0.163], [5.502, 5.366, 1.654], [4.802, 13.1, 12.283], [12.851, 5.942, 7.141], [3.306, 4.207, 5.515], [6.004, 1.197, 9.918], [13.802, 11.949, 2.337], [8.379, 2.875, 3.488], [5.164, 13.288, 7.879], [7.445, 11.395, 7.701], [11.783, 8.403, 0.799], [1.577, 0.228, 9.745], [7.951, 0.606, 5.309], [11.255, 11.681, 6.45], [1.478, 10.409, 7.668], [10.507, 3.649, 9.551], [3.511, 11.946, 9.854], [1.61, 4.376, 2.182], [3.684, 0.461, 4.145], [5.409, 9.548, 8.547], [13.129, 9.635, 5.726], [2.967, 5.717, 11.536], [6.744, 3.279, 8.05], [9.633, 9.219, 8.473], [12.324, 13.581, 4.502], [7.552, 12.086, 12.289], [13.632, 4.08, 13.814]]}}, "structure_relaxed_by_dft": {"cubic_cell_side_angstrom": 14.087, "positions_angstrom": {"As": [[8.214, 14.048, 10.272], [5.262, 8.309, 13.821], [5.069, 6.007, 6.458], [7.28, 10.347, 5.288], [2.01, 1.109, 13.592], [2.839, 1.677, 7.971], [13.04, 2.152, 7.97], [12.139, 8.416, 8.077], [8.543, 8.353, 6.027], [5.047, 4.794, 8.619], [9.304, 13.355, 3.396], [13.169, 4.278, 9.19], [0.928, 2.078, 6.497], [2.65, 4.133, 8.386]], "Ge": [[11.55, 1.957, 5.854], [4.913, 1.766, 2.037], [0.498, 0.715, 1.512], [7.228, 7.601, 7.938], [0.585, 13.75, 6.241], [7.041, 13.006, 2.466], [7.771, 5.661, 9.522], [13.649, 10.066, 12.859], [4.958, 10.472, 0.951], [9.478, 11.215, 4.616], [13.313, 13.323, 11.703], [3.763, 7.85, 3.039], [4.3, 2.121, 5.965], [3.362, 7.761, 6.557], [9.133, 1.485, 12.002], [7.124, 8.507, 12.25], [3.317, 2.903, 0.554], [10.09, 5.448, 4.821], [11.923, 14.001, 13.752], [9.948, 6.316, 12.688], [11.273, 8.016, 4.423], [13.508, 9.914, 9.535]], "S": [[4.398, 9.711, 6.414], [7.751, 3.131, 12.704], [3.195, 6.55, 1.355], [7.113, 11.012, 1.394], [4.4, 4.097, 13.07], [6.521, 6.62, 11.226], [6.662, 0.671, 1.08], [12.6, 1.624, 0.971], [5.912, 7.301, 3.416], [11.103, 3.335, 4.135], [8.551, 5.493, 1.758], [14.079, 12.993, 8.324], [2.155, 12.439, 5.559], [10.073, 6.257, 10.394], [0.772, 2.553, 12.427], [7.969, 4.642, 5.179], [2.191, 7.629, 4.62], [0.336, 8.789, 11.215], [8.963, 8.186, 13.454], [1.823, 7.823, 8.154], [10.289, 9.699, 3.128], [3.611, 8.287, 12.351], [1.07, 1.987, 3.24], [3.772, 12.21, 0.239], [0.975, 6.109, 12.885], [0.064, 9.123, 0.706], [5.56, 12.814, 4.125], [12.553, 6.893, 2.819], [5.713, 3.609, 3.126], [12.099, 6.707, 13.127], [11.119, 2.479, 11.557], [7.464, 10.282, 10.89], [10.503, 5.458, 7.102], [11.443, 10.316, 12.465], [9.762, 1.201, 6.928], [9.691, 0.248, 13.81], [0.652, 12.01, 12.89], [11.866, 12.252, 1.133], [3.635, 10.054, 2.708]], "Sb": [[11.622, 11.634, 10.426], [9.56, 4.095, 0.026], [5.958, 5.741, 1.477], [4.71, 13.408, 12.361], [12.887, 6.004, 7.143], [2.942, 4.422, 5.687], [5.888, 1.224, 9.829], [13.892, 12.34, 2.431], [8.235, 2.927, 3.48], [4.788, 13.237, 8.107], [7.31, 11.603, 7.686], [11.86, 8.277, 0.964], [1.264, 0.193, 10.058], [7.93, 0.542, 5.375], [11.207, 11.765, 6.597], [1.371, 10.417, 7.815], [10.503, 3.839, 9.533], [3.255, 11.995, 10.266], [1.794, 4.325, 2.241], [3.629, 0.311, 3.935], [5.496, 9.582, 8.691], [13.167, 9.732, 5.966], [3.091, 5.83, 11.777], [6.47, 2.812, 7.48], [9.541, 9.318, 8.312], [12.508, 13.655, 4.777], [7.436, 12.355, 12.317], [13.928, 4.235, 14.026]]}}, "run_times": ["melt and quench on a learned NEP in LAMMPS, and an anneal on PET-MAD-S 1.6, 6 runs (97 to 103 atoms): 849 to 1,610 s each on 4 vCPUs (AMD EPYC, Intel Xeon).", "r²SCAN+rVV10 relaxation in VASP, 6 runs (97 to 103 atoms): 296 to 888 s each on 16 vCPUs (AMD EPYC, Intel Xeon).", "r²SCAN response to a field in VASP, 4 runs (97 to 103 atoms): 1,372 to 4,107 s each on 16 vCPUs (AMD EPYC).", "r²SCAN+rVV10 force constants in VASP, 4 runs (97 to 103 atoms): 427 to 775 s each on 16 vCPUs (AMD EPYC).", "r²SCAN+rVV10 elastic constants in VASP, 6 runs (97 to 103 atoms): 625 to 1,310 s each on 16 vCPUs (AMD EPYC, Intel Xeon).", "HSE06 levels in VASP, 4 runs (97 to 103 atoms): 168 to 222 s each on 16 vCPUs (AMD EPYC, Intel Xeon).", "r²SCAN optical spectrum in VASP, 4 runs (97 to 103 atoms): 378 to 825 s each on 16 vCPUs (AMD EPYC, Intel Xeon)."]}